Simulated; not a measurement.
{"formula": "Ba2Cu2US5", "space_group": "C2/m", "property": "lattice thermal conductivity", "of": {"temperature_K": 300}, "method": {"name": "the phonons' Boltzmann equation with three-phonon, four-phonon and isotope scattering but none by spins, and wave-like tunnelling between branches, on forces from r²SCAN", "program": "The DFT code, phono3py 4.13 and FourPhonon 1.3, with our own scripts for the force constants", "known_error": "In our test of r²SCAN near 300 K on 44 crystals that are bonded in three dimensions, it lay typically 13% above single crystals' measured values and 50% above polycrystals', and one in ten was off by a factor of 2. None of those was a metal or a magnet, or held hydrogen."}, "notes": ["The crystal is taken as perfectly ordered, and any mixing of its elements on one kind of site, as in a solid solution, would usually lower the conductivity, and greatly if their masses differ widely.", "The conductivity is a mean over directions, for the perfect lattice as it is at 0 K, whether or not that survives to this temperature.", "The force constants were fitted to the forces in 142 randomly displaced supercells, with Born charges found by perturbation theory with PBEsol+U, on the crystal as relaxed in that, with a U of 4 eV on uranium.", "The forces are those of the ferromagnetic state that was calculated, at 0 K. Heat that the spins carry is left out, and so is their scattering of phonons. That scattering would lower the lattice's part, above all where the spins are disordered. In our test at 300 K, MnF₂, MnO and MnTe, and NiO and Fe₂O₃ with a U, came out at 0.7 to 1.4 times their measured conductivities, but Cr₂O₃ at 3.4 times.", "The strongest bonds set the cubic forces' share, which says little of a loosely held atom.", "The carriers' medians are weighted by the heat that each mode carries, and that of the free path needn't be the product of the other two. These medians follow whichever modes still carry the heat, so more scattering can raise them.", "Branches are counted from the lowest at each wavevector.", "The phonons' mesh has 910 wavevectors, and a listed mode's share of the heat is that of all its equivalent wavevectors together. The modes nearest Γ also stand for the longer waves that the mesh misses, so their shares, and those of the lowest frequencies, depend on the mesh.", "Tunnelling between branches is in the conductivity, and is left out of the shares of the heat and of the medians.", "An element's sites are numbered in the order in which the structure lists them.", "The heat capacity and the diffusivity too are the vibrations' alone.", "Wavevectors q are in the reciprocal axes of the conventional cell.", "The vibrations are calculated without spin–orbit coupling, which can shift them with such heavy atoms.", "The remaining notes are on the crystal's structure and ground state.", "A partly filled 5f shell has several states in r²SCAN, and a calculation can end in one that is up to 0.1 eV per atom above the lowest, with another gap and another ranking of the magnetic orders.", "The ground state's moments on uranium are the spins alone, without the orbital moments that spin–orbit coupling brings. The real moments on uranium, and their order, may be quite different, or they may vanish.", "r²SCAN puts the filled 5f levels of uranium too high and the empty ones too low, so the real gap may be much wider than r²SCAN's.", "r²SCAN can choose the wrong magnetic order, or give one to a crystal that really has none."], "caution": "Some of these results are doubtful; see the notes after them.", "values": {"conductivity_W_per_m_K": 2.2, "conductivity_by_axis_W_per_m_K": {"a": 1.8, "b": 2.9, "c": 2.0}, "isotopically_pure_conductivity_W_per_m_K": 2.2, "conductivity_in_100_nm_grains_W_per_m_K": 1.6, "conductivity_by_axis_within_one_100_nm_grain_W_per_m_K": {"a": 1.2, "b": 2.3, "c": 1.3}, "frequency_below_which_heat_is_carried_in_100_nm_grains_cm-1": {"50%": 49, "90%": 100}, "percent_of_heat_by_the_lowest_three_branches_in_100_nm_grains": 65, "lattice_thermal_diffusivity_mm2_per_s": 1.3, "isochoric_heat_capacity_MJ_per_m3_K": 1.66, "heat_carriers": {"median_free_path_nm": 29, "median_speed_km_per_s": 2.0, "median_lifetime_ps": 13, "percent_of_heat_capacity_that_carries_half_the_heat": 0.96}, "frequency_below_which_heat_is_carried_cm-1": {"50%": 40, "90%": 84}, "percent_of_heat_by_frequency_cm-1": {"0 to 20": 13, "20 to 40": 36, "40 to 60": 24, "60 to 80": 15, "80 to 100": 5, "100 to 120": 3, "over 120": 4}, "percent_of_heat_by_branch": {"1": 26, "2": 21, "3": 27, "4": 5, "5": 4, "6": 4, "7 to 30": 13}, "modes_that_carry_the_most_heat": [{"branch": 3, "at": "q = (1/5, 0, 0)", "equivalent_wavevectors": 2, "frequency_cm-1": 21, "speed_km_per_s": 3.8, "lifetime_ps": 62, "percent_of_heat": 2.7}, {"branch": 3, "at": "q = (1/5, 0, −1/7)", "equivalent_wavevectors": 2, "frequency_cm-1": 25, "speed_km_per_s": 4.2, "lifetime_ps": 38, "percent_of_heat": 2.1}, {"branch": 3, "at": "q = (0, 1/13, 1/7)", "equivalent_wavevectors": 4, "frequency_cm-1": 34, "speed_km_per_s": 3.9, "lifetime_ps": 22, "percent_of_heat": 1.9}, {"branch": 3, "at": "q = (0, 0, 1/7)", "equivalent_wavevectors": 2, "frequency_cm-1": 23, "speed_km_per_s": 4.0, "lifetime_ps": 36, "percent_of_heat": 1.8}, {"branch": 1, "at": "q = (1/5, 1/13, −1/7)", "equivalent_wavevectors": 4, "frequency_cm-1": 18, "speed_km_per_s": 2.3, "lifetime_ps": 52, "percent_of_heat": 1.7}, {"branch": 1, "at": "q = (1/5, 0, −1/7)", "equivalent_wavevectors": 2, "frequency_cm-1": 13, "speed_km_per_s": 2.2, "lifetime_ps": 100, "percent_of_heat": 1.6}, {"branch": 3, "at": "q = (0, 1/13, 0)", "equivalent_wavevectors": 2, "frequency_cm-1": 27, "speed_km_per_s": 4.2, "lifetime_ps": 20, "percent_of_heat": 1.4}, {"branch": 1, "at": "q = (1/5, 1/13, 0)", "equivalent_wavevectors": 4, "frequency_cm-1": 16, "speed_km_per_s": 2.0, "lifetime_ps": 54, "percent_of_heat": 1.4}], "heat_capacity_weighted_anharmonic_linewidth_percent_of_frequency": 3.0, "cubic_forces_at_classical_thermal_displacements_percent_of_harmonic": 22, "four_phonon_percent_of_heat_carrying_phonons_scattering": 10, "tunnelling_percent_of_conductivity": 6}, "structure": {"cell": {"a": 13.632, "b": 4.087, "c": 9.367, "beta": 115.99}, "sites": [["Ba", "4i", 0.1765, 0, 0.6991], ["Cu", "4i", 0.4474, 0, 0.7022], ["U", "2a", 0, 0, 0], ["S", "2d", 0, 0.5, 0.5], ["S", "4i", 0.1433, 0, 0.3071], ["S", "4i", 0.3888, 0, 0.0653]], "relaxed_in": "r²SCAN", "starting_structure": "a calculated one from the Materials Project"}, "ground_state": {"method": "r²SCAN", "program": "dft", "energy_above_hull_meV_per_atom": 0, "magnetic_order": "ferromagnetic", "kind_of_order_is_decided_in_this_method": false}, "notes_on_the_results": {"notes": ["The conductivity would be 13% higher without four-phonon scattering, and 1% lower in the relaxation-time approximation.", "Our own correction for the longest sound waves, which phono3py's mesh samples poorly, gives 11% of the conductivity.", "The grains' walls are taken to scatter every phonon. The conductivity in grains includes 0.13 W/(m K) of tunnelling, which was calculated again with the walls' scattering added to the modes' widths. The values by axis within one grain include tunnelling.", "Tunnelling isn't calculated again for the mean values without four-phonon scattering and with one isotope of each element, but is held at 0.12 W/(m K).", "By the fitted force constants, the lowest optical mode at Γ is 65 cm⁻¹, moving the atoms mostly along b, with 52% of its kinetic energy on Ba, 30% on U and 11% on S; and the lowest mode of the waves that double the cell, at q = (0, 0, 1/2), is 39 cm⁻¹, moving the atoms mostly along b, with 52% of its kinetic energy on U, 19% on Cu, 18% on S (12% on S3) and 11% on Ba. Under 40 cm⁻¹ the fit can be off by tens of cm⁻¹, and can hide a weak instability. A mode can be low because its atoms are heavy, so these shares needn't show which atom is held most loosely.", "The fitted force constants give no imaginary phonon.", "Its harmonic spectrum, by frozen waves, isn't settled, since shifts of the atoms by about 0.003 Å changed the energy or the moments by more than harmonic forces allow. So its stability isn't known, and the same may have spoilt the numbers here.", "The remaining notes are on the crystal's structure and ground state.", "The magnetic order is undecided, since the lowest states are too close to rank with confidence.", "The magnetic order is in doubt, since the runs that ranked the orders may have filled the orbitals differently."]}, "run_times": {"this_property": ["Drawing of randomly displaced supercells: 2 s on 4 vCPUs (AMD EPYC).", "r²SCAN single point, 146 runs (spin-polarised): from 30 s (30 atoms, 2×2×2 k-mesh) to 9.8 min (50 atoms, 24 k-points) on 16 vCPUs, summing to 6.9 h.", "PBEsol+U single point, 4 runs (10 atoms, spin-polarised): from 10 s (24 k-points, light settings) to 65 s (48 k-points) on 4 vCPUs (AMD EPYC), summing to 2.5 min.", "PBEsol+U single point, 2 runs (10 atoms, spin-polarised): 41 s (48 k-points) and 80 s (192 k-points) on 16 vCPUs (AMD EPYC).", "PBEsol+U search for the lowest filling of the orbitals, 2 runs (10 atoms, spin-polarised, light settings): 17 s (12 k-points) and 4.3 min (16 k-points) on 4 vCPUs (AMD EPYC).", "PBEsol+U relaxation, 3 runs (10 atoms, spin-polarised): from 1.8 min (84 k-points, 5 steps) to 3.2 min (108 k-points, 9 steps) on 16 vCPUs (AMD EPYC), summing to 7.4 min.", "PBEsol+U single point with band energies, 3 runs (10 atoms, 192 k-points, spin-polarised): from 36 s (bands at 15 k-points) to 49 s (bands at 38 k-points) on 16 vCPUs (AMD EPYC), summing to 2.2 min.", "PBEsol+U DFPT permittivity and Born charges with their ground state (10 atoms, 192 k-points, 384-point k-mesh for the field's response in a reduced basis, 960-point k-mesh for the sum of the electric susceptibility, spin-polarised): 9.4 min on 16 vCPUs (AMD EPYC).", "phono3py and FourPhonon, phonon Boltzmann transport with three-phonon scattering and randomly sampled four-phonon processes, after a fit of force constants to given forces (10 atoms, 910 three-phonon q-points): 5.1 min on 16 vCPUs (AMD EPYC).", "Together these used 117 vCPU-hours."]}}